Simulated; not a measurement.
{"formula": "CuScTe2", "space_group": "C2/m", "property": "Seebeck coefficient against doping and temperature", "of": {"carriers": "holes"}, "method": {"name": "Boltzmann equation at a constant relaxation time, on HSE06's bands with spin–orbit coupling, as our own script fitted them to its levels and r²SCAN's", "program": "The DFT code and BoltzTraP2 26.3.1", "known_error": "In our tests on five undoped semimetals at 300 K, it had the wrong sign in two, and missed the measured coefficients by 8 to 79 μV/K, while it gave another, Fe₂VAl, a false gap of about 1 eV. In later tests with the DFT code on ScAs and WSi₂, whose bands overlap by over 1 eV, it had the right signs, and missed their small coefficients by up to 7 μV/K. In our tests on 16 doped crystals with gaps under 1 eV in r²SCAN, it missed 66 measured coefficients by 20 μV/K in the median, and nine in ten by under 70."}, "notes": ["BoltzTraP2 interpolated the bands from 481 k-points that symmetry leaves distinct, and misses further points near the edges by about 1 meV.", "The undoped values hang on the gap, and the coefficient above all on the assumption that electrons and holes have the same relaxation time. At 300 K they hold only for a perfect crystal, since a real one's defects can outnumber so few carriers.", "Each mass is that of one parabolic band with as many holes and the same conductivity or Seebeck coefficient. Those are of the holes alone, and count the undoped crystal's own among them.", "The values without an axis are for grains of all orientations side by side. In so low a symmetry the axes are the conductivity's principal ones, which are found anew at each doping and temperature.", "While one sign of carrier conducts, the coefficient depends on how the relaxation time changes with energy, and not on its length. The second set of values has scattering in proportion to the density of states, which in doped crystals missed measurements by more, nearly always falling short, and sometimes had the wrong sign.", "Doping only moves the Fermi level in the static crystal's bands, which is crude at 10²¹ per cm³. Phonon drag and polarons are left out, and whether the crystal can be so doped or so heated isn't calculated.", "The remaining notes are on the crystal's structure and ground state.", "The ground state's two gaps alone don't show whether spin–orbit coupling has inverted the bands.", "r²SCAN+rVV10 puts Cu's and Ag's filled d levels too high, so such a compound's gap is typically 0.6 to 1.1 eV too narrow, and can close.", "With spin–orbit coupling a gap in r²SCAN+rVV10 is usually too narrow, unless the bands are inverted, so it needn't be nearer the real one than the gap without."], "caution": "Some of these results are doubtful; see the notes after them.", "structure": {"cell": {"a": 15.099, "b": 4.141, "c": 7.174, "beta": 116.93}, "sites": [["Cu", "4i", 0.0642, 0, 0.4122], ["Sc", "4i", 0.2606, 0, 0.2764], ["Te", "4i", 0.1276, 0, 0.8107], ["Te", "4i", 0.3795, 0, 0.7236]], "relaxed_in": "r²SCAN+rVV10", "starting_structure": "a calculated one, made by putting other elements into a structure from the Materials Project or the Crystallography Open Database and relaxing it with the learned potential PET-OMat"}, "values": {"net_doping_per_cm3": [1e+18, 1e+19, 1e+20, 1e+21], "seebeck_coefficient_microvolt_per_K": {"300 K": [339, 167, 75, null], "600 K": [375, 280, 130, null], "900 K": [141, 274, 174, null]}, "seebeck_coefficient_with_scattering_by_density_of_states_microvolt_per_K": {"300 K": [266, 94, 41, null], "600 K": [352, 187, 73, null], "900 K": [277, 236, 104, null]}, "seebeck_coefficient_by_axis_microvolt_per_K": {"best conducting": {"300 K": [332, 156, 67, null], "600 K": [418, 263, 119, null], "900 K": [3, 304, 160, null]}, "second": {"300 K": [341, 171, 77, null], "600 K": [376, 287, 136, null], "900 K": [122, 274, 181, null]}, "third": {"300 K": [350, 182, 82, null], "600 K": [312, 298, 139, null], "900 K": [321, 236, 182, null]}}, "conductivity_over_relaxation_time_1e18_per_ohm_m_s": {"300 K": [0.096, 0.89, 7.7, null], "600 K": [0.11, 0.82, 7.6, null], "900 K": [0.54, 0.96, 7.4, null]}, "conductivity_over_relaxation_time_by_axis_1e18_per_ohm_m_s": {"best conducting": {"300 K": [0.14, 1.3, 8.9, null], "600 K": [0.13, 1.0, 8.6, null], "900 K": [0.59, 1.1, 8.0, null]}, "second": {"300 K": [0.084, 0.78, 7.3, null], "600 K": [0.096, 0.75, 7.3, null], "900 K": [0.52, 0.91, 7.1, null]}, "third": {"300 K": [0.067, 0.64, 7.0, null], "600 K": [0.09, 0.67, 7.0, null], "900 K": [0.51, 0.9, 6.9, null]}}, "undoped_seebeck_coefficient_microvolt_per_K": {"300 K": 291, "600 K": 150, "900 K": 106}, "undoped_seebeck_coefficient_with_scattering_by_density_of_states_microvolt_per_K": {"300 K": 763, "600 K": 394, "900 K": 279}, "undoped_seebeck_coefficient_by_axis_microvolt_per_K": {"best conducting": {"300 K": 646, "600 K": -41, "900 K": -43}, "second": {"300 K": -114, "600 K": 375, "900 K": 84}, "third": {"300 K": 296, "600 K": 135, "900 K": 317}}, "undoped_conductivity_over_relaxation_time_1e18_per_ohm_m_s": {"300 K": 0.00019, "600 K": 0.056, "900 K": 0.52}, "undoped_conductivity_over_relaxation_time_by_axis_1e18_per_ohm_m_s": {"best conducting": {"300 K": 0.00021, "600 K": 0.061, "900 K": 0.58}, "second": {"300 K": 0.00019, "600 K": 0.056, "900 K": 0.5}, "third": {"300 K": 0.00016, "600 K": 0.052, "900 K": 0.46}}, "undoped_carriers_of_each_sign_per_cm3": {"300 K": 1300000000000000.0, "600 K": 4.7e+17, "900 K": 4.6e+18}, "fermi_level_below_the_valence_band_top_eV": {"300 K": [-0.03, 0.04, 0.19, null], "600 K": [-0.13, -0.01, 0.17, null], "900 K": [-0.14, -0.07, 0.14, null]}, "conductivity_mass_in_electron_masses": {"300 K": [0.29, 0.32, 0.36, null], "600 K": [0.34, 0.34, 0.37, null], "900 K": [0.36, 0.37, 0.38, null]}, "seebeck_mass_in_electron_masses": {"300 K": [0.3, 0.33, 0.55, null], "600 K": [0.41, 0.44, 0.54, null], "900 K": [0.49, 0.5, 0.55, null]}, "highest_power_factor_over_relaxation_time_1e10_W_per_m_K2_s": {"300 K": 4.3, "600 K": 13, "900 K": 24}, "doping_at_that_power_factor_per_cm3": {"300 K": 1e+20, "600 K": 1e+20, "900 K": 2e+20}, "seebeck_coefficient_at_that_power_factor_microvolt_per_K": {"300 K": 76, "600 K": 117, "900 K": 128}, "with_a_coefficient_of_at_least_100_microvolt_per_K": {"highest_power_factor_over_relaxation_time_1e10_W_per_m_K2_s": {"300 K": 3.8}, "doping_at_that_power_factor_per_cm3": {"300 K": 5e+19}, "seebeck_coefficient_at_that_power_factor_microvolt_per_K": {"300 K": 100}}, "gap_of_these_bands_eV": 0.48}, "ground_state": {"method": "r²SCAN+rVV10", "program": "dft", "energy_above_hull_meV_per_atom": 14, "magnetic_order": "none"}, "notes_on_the_results": {"notes": ["The bands are r²SCAN's, corrected by a fit to HSE06's own levels at 42 k-points. Near the edges the fit misses a point that is left out of it by about 5 meV, on average.", "The bands have a gap of 0.48 eV, against a gap of 0.11 eV in r²SCAN with spin–orbit coupling. HSE06 was made self-consistent on a thin k-mesh, which can widen a narrow gap by about 0.05 eV.", "Within 0.3 eV of their top, the valence bands have maxima at Γ (one valley) and at Γ (one valley, 0.10 eV lower).", "The undoped crystal's own electrons and holes change the coefficient by 10 μV/K or more up to 10¹⁸ per cm³ at 600 K and up to 10¹⁹ at 900 K, and the second set's often at heavier doping and lower temperature too. Those values hang on the gap, and on giving electrons and holes the same relaxation time.", "A null Seebeck coefficient at one doping is where the Fermi level would lie over 0.5 eV beyond the gap, which wasn't calculated.", "The highest power factor is sought among the dopings of 10¹⁷ to 10²¹ per cm³ that give the coefficient the carriers' own sign, and leave the Fermi level within 0.5 eV of the gap. At 300 K its coefficient is under 100 μV/K in size, so the carriers' own conduction of heat would leave a poor thermoelectric.", "The remaining notes are on the crystal's structure and ground state.", "Another structure of this formula, one built by analogy with a form of AgScS₂, in space group R3m, lies 6 meV per atom below the crystal."]}, "run_times": {"this_property": ["r²SCAN single point, 2 runs (8 atoms): 10 s (48 k-points) and 15 s (192 k-points) on 4 vCPUs (AMD EPYC).", "r²SCAN single point with band energies (8 atoms, 135 k-points, bands at 204 k-points): 15 s on 16 vCPUs (AMD EPYC).", "r²SCAN single point with band energies (8 atoms, 135 k-points, bands at 27 k-points): 14 s on 4 vCPUs (AMD EPYC).", "r²SCAN+SOC single point with band energies, 10 runs (8 atoms, 96 k-points): from 15 s (bands at 5 k-points) to 57 s (bands at 96 k-points) on 16 vCPUs, summing to 4.5 min.", "Gaussian-process model of a hybrid's correction to the bands, 3 runs: 1 to 2 s each on 4 vCPUs (AMD EPYC), summing to 5 s.", "HSE06+SOC single point with band energies, 2 runs (8 atoms, 30 k-points, light settings): 71 s (bands at 12 k-points) and 2.7 min (bands at 18 k-points) on 16 vCPUs.", "BoltzTraP2, band interpolation and Boltzmann transport (8 atoms, 7 bands, 481 irreducible k-points): 4 s on 4 vCPUs (AMD EPYC).", "BoltzTraP2, band interpolation and search for valleys (8 atoms, 7 bands, 481 irreducible k-points): 3 s on 4 vCPUs (AMD EPYC).", "Together these used 2.4 vCPU-hours."]}}